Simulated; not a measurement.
{"formula": "Na3Tl3HgBr8", "space_group": "R-3m", "property": "Bader charges", "method": {"name": "r²SCAN+rVV10, with Bader's analysis of the density", "program": "our DFT code", "known_error": "In our tests on over 100 crystals, our DFT code's and VASP's mean charges of an element differed by 0.01 e in the median, and by about 0.3 e at most, in perchlorates, where our DFT code's match a calculation with all the electrons."}, "notes": ["Sites are numbered by element in the order of the structure's list, and are given only where an element's atoms differ by 0.05 e or more.", "A Bader charge is not an oxidation state: in a salt it's usually smaller, and in an alloy it also counts how the atoms share the space.", "Our own script averages the atoms' charges, and gives any maximum of the density on a bond between two like atoms of a non-metal or metalloid to those atoms.", "The values leave out spin–orbit coupling.", "The remaining notes are on the crystal's structure and ground state.", "Without spin–orbit coupling, the gap in r²SCAN+rVV10 of a halide of Tl or Pb is typically about 10% too narrow."], "values": {"mean_charges_e": {"Na": 0.87, "Tl": 0.68, "Hg": 0.78, "Br": -0.68}, "charges_of_unlike_sites_e": {"Br1": -0.77, "Br2": -0.65}, "mean_basin_volumes_Å3": {"Na": 9.6, "Tl": 32.5, "Hg": 21.4, "Br": 39.2}}, "structure": {"cell": {"a": 8.478, "c": 23.019}, "sites": [["Na", "9d", 0.5, 0, 0.5], ["Tl", "9e", 0.5, 0, 0], ["Hg", "3b", 0, 0, 0.5], ["Br", "6c", 0, 0, 0.238], ["Br", "18h", 0.1609, 0.8391, 0.5692]], "relaxed_in": "r²SCAN+rVV10", "starting_structure": "a calculated one from the Alexandria database"}, "ground_state": {"method": "r²SCAN+rVV10", "program": "our DFT code", "energy_above_hull_meV_per_atom": 47, "magnetic_order": "none"}, "notes_on_the_results": {"notes": ["The basins leave out 3% of the cell, where the density is under 0.001 electrons per bohr³."]}, "run_times": {"this_property": ["Our DFT code, r²SCAN+rVV10 single point with Bader charges (15 atoms, 108 k-points): 54 s on 4 vCPUs (Intel Xeon)."]}}